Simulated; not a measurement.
{"series": "On bare NiO(100), one Ni atom takes one acac after another", "what_changes": "their number", "about": "These values are gathered from the members' own records, and the series may have further members that aren't given here. A pair of members is compared in the methods that have both. The methods disagree on it if two put it in opposite orders, each by more than any stated margin, and it's otherwise too close to tell if one is within that margin. Signs are counted likewise. A percentage is null where the mean size is within the margin. Agreement between methods doesn't show that they're right.", "quantities": [{"quantity": "the energy to take up the last ligand from its acid, in eV", "methods_and_checks": ["A model of a step in thermal atomic layer etching. Materials and reagents are varied systematically, so this pair needn't be a known or workable etch. Each value is the energy of its equation's right side less the left, so a large positive one is a very unfavourable step. What isn't in square brackets is a gas. Each gas is the one written molecule, though some would condense or form dimers, as those of Al and Ga do strongly. Plane-wave PAW DFT, with no zero-point terms. Learned potentials proposed the structures, r²SCAN+rVV10 converged them, and any other method is a single point on those. RPBE has no dispersion term, so can put a state that dispersion binds, as it does a large adsorbed molecule, far too high. This sort missed our check against whether acetylacetone etches oxide powders continuously, a little or not at all, which tests only an order. Over 9 cases, the energy of an atom's whole removal from one flat face in r²SCAN+rVV10 put 7 of 20 like pairs (35%) in the measured order, where the mark was 75% and chance gives 50%. So these energies alone don't tell which oxides an acid etches. No other acid was tested. Split afterwards, 4 of 6 pairs of one valence were right, but only 3 of the other 14. The likely reason is that these energies lack the entropy of the gas that is used up, and so favour a metal that takes more ligands. With two or more ligands on the atom, one search alone can miss a far lower form. "], "members": [{"member": "1", "note": "[surface] + Hacac → [Ni with 1 acac, 1 H]. acac is acetylacetonate. HSE06-D3(BJ) is less sure here.", "r²SCAN+rVV10": -1.41, "HSE06-D3(BJ)": -1.23, "rev-vdW-DF2": -0.95, "ωB97M-V": -1.4}, {"member": "2", "note": "[Ni with 1 acac, 1 H] + Hacac → [Ni with 2 acac, 2 H]. With 2 acac, the Ni atom has moved 2.9 Å from its site, and is already partly removed. acac is acetylacetonate. HSE06-D3(BJ) is less sure here.", "r²SCAN+rVV10": -1.59, "HSE06-D3(BJ)": -1.42, "rev-vdW-DF2": -1.39, "ωB97M-V": -1.42}]}]}